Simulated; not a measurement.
{"formula": "Sr3CuPtO6", "space_group": "C2/c", "property": "surface energy and band edges", "of": {"face": "(1 1 0)", "termination": "half a plane of Pt, with O at 0.50 Å beneath it as cut"}, "method": {"name": "r²SCAN on a slab, with HSE06 for the band edges that are marked so", "program": "dft"}, "notes": ["Those differ slightly, which adds to the error of any difference between the runs, and can by itself fail a check.", "The cut leaves half of one plane on each side, and a face that ends in a whole plane can have very different values.", "The cut breaks 17.7 Sr–O (2.46 to 2.85 Å) and 6.6 Pt–O (2.03 to 2.04 Å) bonds per nm², for the two new faces together.", "The slab is bare and stoichiometric. A learned potential (PET-OMat) chose its cut and starting positions, from which r²SCAN relaxed it, with its middle held.", "The values leave out spin–orbit coupling.", "The remaining notes are on the crystal's structure and ground state.", "r²SCAN can choose the wrong magnetic order, or give one to a crystal that really has none."], "caution": "Some of these results are doubtful; see the notes after them.", "values": {"surface_energy_J_per_m2": null, "ionisation_energy_eV": null, "electron_affinity_eV": null}, "structure": {"cell": {"a": 9.344, "b": 9.744, "c": 6.687, "beta": 91.55}, "sites": [["Sr", "4e", 0, 0.1008, 0.25], ["Sr", "8f", 0.1855, 0.426, 0.3768], ["Cu", "4e", 0, 0.6943, 0.25], ["Pt", "4c", 0.25, 0.25, 0], ["O", "8f", 0.0557, 0.3382, 0.0358], ["O", "8f", 0.146, 0.072, 0.9288], ["O", "8f", 0.2091, 0.3134, 0.7151]], "relaxed_in": "r²SCAN", "starting_structure": "a measured one from the Crystallography Open Database", "slab": {"atoms": 132, "thickness_A": 20.2, "surface_cell": {"a": 9.41, "b": 9.59, "gamma": 90.5}}}, "ground_state": {"method": "r²SCAN", "program": "dft", "energy_above_hull_meV_per_atom": 0, "magnetic_order": "antiferromagnetic"}, "notes_on_the_results": {"notes": ["The slab, or the cell that it's set against, may not have kept the crystal's state of spins and orbitals, since the slab has under a quarter of that cell's gap. So its figures are unreliable, and none is given as a value.", "The remaining notes are on the crystal's structure and ground state.", "Without a U, the gap in r²SCAN of a compound with moments on an open d shell can be several times too narrow."], "on_the_method": {"known_error": "None applies, since it gives no value."}}, "run_times": {"this_property": ["The learned potential PET-OMat, first guess at the structure, which DFT may not use (44 atoms): 9 s on 4 vCPUs (Intel Xeon).", "The learned potential PET-OMat, screening and relaxations of candidate slabs, 4 runs: from 2.4 min (at most 96 atoms, 1 face) to 14 min (at most 200 atoms, 10 faces) on 16 vCPUs, summing to 22 min.", "r²SCAN relaxation in a fixed cell, 8 runs (spin-polarised, cell with vacuum): from 1.7 min (88 atoms, 6 k-points, 5 steps) to 7.6 min (132 atoms, 8 k-points, 7 steps) on 16 vCPUs (AMD EPYC), summing to 39 min.", "r²SCAN single point, 20 runs (spin-polarised): from 29 s (44 atoms, 3×3×3 k-mesh) to 13 min (132 atoms, 15 k-points, cell with vacuum) on 16 vCPUs (AMD EPYC), summing to 68 min.", "r²SCAN single point (132 atoms, 36 k-points, spin-polarised, cell with vacuum): 22 min on 32 vCPUs (Intel Xeon).", "r²SCAN single point with band energies, 4 runs (spin-polarised): from 18 s (44 atoms, 12 k-points, bands at 1 k-point) to 65 min (132 atoms, 15 k-points, bands at 17 k-points, cell with vacuum) on 16 vCPUs, summing to 80 min.", "HSE06 single point with band energies (44 atoms, 12 k-points, bands at 4 k-points, spin-polarised): 81 s on 32 vCPUs (AMD EPYC).", "HSE06 single point (88 atoms, 4 k-points, spin-polarised, cell with vacuum): 88 min on 32 vCPUs (AMD EPYC).", "HSE06 single point, 2 runs (88 atoms, spin-polarised, cell with vacuum): 10 min (4 k-points) and 21 min (6 k-points) on 16 vCPUs (AMD EPYC).", "HSE06 single point (88 atoms, 6 k-points, spin-polarised, cell with vacuum): 11 min on 32 vCPUs (AMD EPYC).", "r²SCAN single point (132 atoms, 15 k-points, spin-polarised, cell with vacuum): 14 min on 32 vCPUs (AMD EPYC).", "r²SCAN single point with band energies (132 atoms, 15 k-points, bands at 17 k-points, spin-polarised, cell with vacuum): 41 min on 32 vCPUs (AMD EPYC).", "Together these used 158 vCPU-hours.", "These runs were for 6 cuts of its faces together."]}}